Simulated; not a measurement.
{"material": "amorphous SiO₂/largely crystalline HfO₂ with an oxide layer of 50% Ca and 50% Sm", "family": "dipole layers between amorphous silica and largely crystalline hafnia", "design": {"dopant": "Sm", "codopant": "Ca", "share": 50}, "added_cations_1e14_per_cm2": {"Ca": 3.63, "Sm": 3.63}, "method": "Learned potentials made this structure. NEP89 quenched the two films, and PET-MAD relaxed them, and then, with every mass set to 25 u, melted the middle of the stack at 5000 K, held it at 3200 K for 4.5 ps, cooled it to 1400 K in 9 ps and then to 100 K, and relaxed it. r²SCAN in our DFT code at 500 eV (PAW, Γ point, dipole correction) then relaxed it for up to 12 steps, towards 0.12 eV/Å. Atoms tagged 0 stayed where the potentials put them, and those tagged 2 moved as one body. The undoped stacks' and crystalline oxides' values were calculated beforehand in our DFT code, with the same PAW files. A threshold shift is the vacuum step of a blank, which is the same stack with a layer of HfO₂, less this stack's. The learned potential is poor for open 4f shells, so it melted Y in place of Sm, and only the DFT relaxation tells the two apart. There Sm is trivalent, with its 4f electrons held in the core, so their levels are left out of the gap.", "check_against_measurements": "This method missed its check: for six elements, differences between mean shifts were 0.32 V off, where 0.25 was allowed and predicting no change gives 0.44. That supports a large change's direction, and not its size. The other quantities are unchecked. No measured shift was compared for Ca. No measured shift was compared for Sm.", "limits": "There is no silicon channel, gate metal or fixed charge, and the layer was put at the interface by hand. The potentials have no explicit long-range electrostatics. PET-MAD's energies favour large dipoles more than r²SCAN's do, so it probably exaggerates differences between layers. The slab's free faces can set its gap. The melt's height is fixed by an assumed volume for each oxide, which the added thickness mostly repeats.", "note": "This is one small glass. Its step scatters from glass to glass by 0.6 to 1.2 V, depending on the layer, so only the mean of many is a prediction. A state's shares are as our DFT code divides it among the atoms, and another division would give other shares.", "caution": "Some of these results are doubtful; see the notes after them.", "zero_of_the_shifts": "The blank only adds HfO₂ to HfO₂, which should shift nothing, yet its vacuum step lies 0.26 ± 0.05 V from that of the stack with no layer, for an unknown cause. So the zero of these shifts is unsure by about that much, and those from the blank were mostly more negative than the measured ones.", "threshold_shift_of_all_cells_V": {"mean": -0.645, "standard_error": 0.078, "cells": 128, "mean_from_the_stack_with_no_layer": -0.38}, "r2SCAN": {"vacuum_step_hafnia_less_silica_eV": -1.192, "slab_gap_eV": 4.093, "highest_filled_state_shares": {"Si": 0.0, "O": 0.95, "Hf": 0.05, "Ca": 0.0, "Sm": 0.0}, "lowest_empty_state_shares": {"Si": 0.0, "O": 0.41, "Hf": 0.56, "Ca": 0.03, "Sm": 0.0}, "threshold_shift_V": -0.424, "largest_force_left_eV_per_angstrom": 0.075, "dopants": {"Ca": {"effective_coordination_number": 4.96, "oxygen_bond_angstrom": 2.364, "share_of_its_oxygens_on_Si": 0.42, "share_of_its_oxygens_on_Hf": 0.63}, "Sm": {"effective_coordination_number": 5.21, "oxygen_bond_angstrom": 2.316, "share_of_its_oxygens_on_Si": 0.47, "share_of_its_oxygens_on_Hf": 0.53}}, "Si_O_Si_bridges": 43, "oxygens_on_one_Si": 10, "O_O_bonds": 0}, "structure_from_the_learned_potentials": {"cell_angstrom": [10.5, 10.5, 29.0], "elements": "Si O Si O O O O O O Si O O O O Si Si O Si O Si O O O O Si O Si Si O O Si O O Si Si Si O O O Si O Si O O O Si Si Si Si O O O O O O O O O O O Si Si O O Si O O Si O O O O Hf O O O O O O O O O O O Hf Hf Hf O Hf O O O O O Hf Hf O O Hf O Hf O O O Hf O O O O Hf Hf O O Hf O O O O Hf Hf O O Hf Hf O O Hf O O Hf O O O Hf Hf O O O Hf O Hf O Hf O Ca O O Ca Sm O O Sm O Ca Ca O O O Sm O Sm O", "tags": "111010101100101011100001100001100000100110101101111001101110001000011100111121222112111212221112212122221211222122212111211211122111122112212222111111111111111111", "positions_angstrom": [[2.555, 9.055, 16.617], [10.297, 0.816, 10.265], [2.922, 8.872, 11.719], [9.895, 1.526, 6.251], [6.244, 2.871, 12.344], [2.95, 8.216, 5.529], [1.404, 7.908, 16.221], [3.954, 6.67, 8.953], [8.51, 1.696, 11.913], [9.032, 0.314, 11.209], [7.539, 0.433, 5.482], [5.524, 9.154, 5.454], [1.864, 7.627, 11.692], [8.316, 4.594, 7.894], [6.537, 6.812, 10.795], [4.426, 3.384, 8.776], [3.931, 4.066, 12.887], [7.231, 4.453, 9.04], [1.912, 2.129, 10.628], [0.412, 2.685, 6.794], [1.203, 8.597, 7.44], [1.874, 0.763, 8.418], [1.94, 2.366, 6.377], [7.337, 5.855, 9.788], [8.906, 5.876, 12.445], [10.326, 4.081, 6.229], [7.068, 9.426, 5.924], [8.041, 10.284, 8.523], [0.317, 2.795, 8.422], [5.996, 8.061, 9.853], [2.359, 1.388, 11.996], [9.375, 7.399, 7.474], [2.1, 6.208, 7.023], [9.219, 7.242, 5.857], [4.06, 9.236, 6.183], [2.875, 1.327, 7.228], [1.632, 1.929, 13.313], [3.12, 4.274, 8.448], [8.546, 5.795, 5.532], [7.699, 3.043, 11.646], [5.782, 1.392, 17.821], [1.636, 7.568, 6.25], [7.748, 7.025, 11.941], [5.764, 4.244, 8.423], [7.553, 3.246, 10.054], [4.691, 2.994, 11.952], [8.265, 1.59, 6.359], [4.51, 8.174, 9.177], [0.768, 6.95, 10.665], [4.53, 3.126, 10.359], [7.886, 10.277, 10.127], [0.289, 7.352, 5.324], [3.415, 0.221, 6.184], [10.223, 6.103, 11.524], [3.612, 8.995, 10.268], [9.588, 9.929, 8.188], [0.734, 4.24, 15.321], [3.982, 1.509, 12.263], [9.373, 9.792, 12.366], [7.849, 1.303, 7.938], [10.303, 8.498, 8.237], [2.657, 5.803, 8.497], [1.512, 5.966, 9.625], [7.112, 9.356, 7.556], [8.732, 4.411, 6.35], [4.313, 8.902, 7.734], [8.168, 8.371, 5.322], [0.906, 1.626, 9.428], [2.082, 10.258, 12.015], [0.036, 8.099, 9.787], [4.19, 2.051, 7.874], [7.878, 3.098, 5.858], [8.472, 0.347, 16.039], [7.144, 3.764, 15.173], [10.487, 3.414, 19.114], [8.632, 1.915, 17.308], [0.593, 4.419, 23.677], [2.987, 5.659, 14.928], [4.095, 4.42, 23.677], [0.594, 9.668, 23.677], [9.346, 2.01, 21.668], [8.964, 9.766, 17.758], [4.276, 1.984, 15.181], [7.594, 9.667, 23.676], [9.013, 9.403, 19.733], [9.818, 8.054, 16.912], [6.196, 6.964, 19.6], [4.096, 9.668, 23.677], [1.861, 7.486, 19.508], [5.845, 9.985, 21.857], [5.843, 2.012, 21.668], [9.346, 9.985, 21.856], [7.79, 5.923, 19.988], [8.079, 7.274, 16.49], [1.626, 5.704, 16.367], [2.344, 8.518, 23.248], [4.091, 7.228, 23.615], [6.581, 0.426, 15.341], [9.346, 3.268, 23.25], [6.117, 6.586, 14.665], [4.095, 5.853, 22.147], [7.597, 4.419, 23.678], [7.597, 7.226, 23.618], [4.096, 1.978, 23.624], [9.469, 5.12, 18.977], [2.344, 4.737, 21.859], [4.186, 3.501, 19.529], [4.23, 6.258, 20.009], [9.346, 4.732, 21.855], [5.845, 3.268, 23.251], [9.346, 8.517, 23.248], [7.736, 0.566, 20.05], [0.595, 7.226, 23.621], [4.096, 0.606, 22.152], [2.339, 7.264, 21.663], [2.207, 10.307, 15.607], [0.596, 1.977, 23.623], [5.43, 4.107, 17.015], [6.833, 5.626, 16.265], [4.078, 5.0, 18.229], [2.347, 2.015, 21.669], [2.621, 4.063, 17.182], [9.082, 1.99, 19.31], [2.345, 3.27, 23.252], [7.549, 3.214, 19.643], [0.026, 8.253, 19.01], [5.962, 2.393, 16.065], [5.846, 4.736, 21.859], [5.846, 7.261, 21.665], [5.737, 2.279, 19.616], [0.648, 5.958, 20.048], [5.624, 6.446, 17.771], [9.505, 9.243, 15.279], [7.596, 0.603, 22.15], [0.594, 5.855, 22.148], [4.263, 0.787, 20.008], [2.59, 9.153, 18.282], [7.595, 1.976, 23.619], [0.596, 0.605, 22.151], [8.371, 4.704, 17.348], [7.597, 5.852, 22.148], [9.348, 7.261, 21.665], [5.845, 8.518, 23.247], [2.346, 9.989, 21.86], [2.231, 2.231, 19.407], [5.288, 6.188, 11.532], [3.909, 8.672, 13.003], [0.406, 10.477, 13.911], [4.396, 6.358, 13.444], [7.053, 8.678, 19.377], [9.517, 1.477, 14.879], [4.264, 10.346, 14.606], [0.036, 0.531, 19.895], [4.982, 9.854, 18.366], [7.931, 8.009, 14.092], [9.129, 6.162, 13.994], [4.172, 8.94, 16.275], [10.417, 6.127, 17.461], [2.667, 3.404, 14.638], [8.441, 4.331, 12.269], [9.269, 3.507, 15.618], [2.633, 6.457, 18.04]]}, "structure_after_r2SCAN": {"cell_angstrom": [10.5, 10.5, 29.0], "elements": "Si O Si O O O O O O Si O O O O Si Si O Si O Si O O O O Si O Si Si O O Si O O Si Si Si O O O Si O Si O O O Si Si Si Si O O O O O O O O O O O Si Si O O Si O O Si O O O O Hf O O O O O O O O O O O Hf Hf Hf O Hf O O O O O Hf Hf O O Hf O Hf O O O Hf O O O O Hf Hf O O Hf O O O O Hf Hf O O Hf Hf O O Hf O O Hf O O O Hf Hf O O O Hf O Hf O Hf O Ca O O Ca Sm O O Sm O Ca Ca O O O Sm O Sm O", "tags": "111010101100101011100001100001100000100110101101111001101110001000011100111121222112111212221112212122221211222122212111211211122111122112212222111111111111111111", "positions_angstrom": [[2.174, 9.48, 16.52], [10.26, 0.862, 10.27], [2.774, 8.995, 11.67], [9.895, 1.526, 6.251], [6.154, 2.98, 12.379], [2.95, 8.216, 5.529], [1.028, 8.354, 16.041], [3.954, 6.67, 8.953], [8.415, 1.786, 11.858], [8.961, 0.396, 11.181], [7.539, 0.433, 5.482], [5.524, 9.154, 5.454], [1.778, 7.684, 11.714], [8.316, 4.594, 7.894], [6.474, 6.869, 10.726], [4.426, 3.384, 8.776], [3.761, 4.191, 12.813], [7.205, 4.592, 9.015], [1.896, 2.209, 10.561], [0.412, 2.685, 6.794], [1.203, 8.597, 7.44], [1.874, 0.763, 8.418], [1.94, 2.366, 6.377], [7.261, 6.088, 9.565], [8.831, 5.994, 12.432], [10.326, 4.081, 6.229], [7.068, 9.426, 5.924], [8.041, 10.284, 8.523], [0.317, 2.795, 8.422], [5.843, 8.188, 9.968], [2.248, 1.506, 11.966], [9.375, 7.399, 7.474], [2.1, 6.208, 7.023], [9.219, 7.242, 5.857], [4.06, 9.236, 6.183], [2.875, 1.327, 7.228], [1.434, 2.104, 13.192], [3.12, 4.274, 8.448], [8.546, 5.795, 5.532], [7.618, 3.16, 11.708], [5.29, 1.828, 17.826], [1.636, 7.568, 6.25], [7.714, 7.085, 11.836], [5.764, 4.244, 8.423], [7.562, 3.522, 10.156], [4.592, 3.11, 11.964], [8.265, 1.59, 6.359], [4.406, 8.212, 9.191], [0.736, 6.956, 10.667], [4.524, 3.125, 10.357], [7.839, 10.308, 10.115], [0.289, 7.352, 5.324], [3.415, 0.221, 6.184], [10.175, 6.1, 11.527], [3.399, 9.032, 10.179], [9.588, 9.929, 8.188], [0.412, 4.617, 15.244], [3.865, 1.626, 12.31], [9.239, 9.88, 12.361], [7.849, 1.303, 7.938], [10.303, 8.498, 8.237], [2.657, 5.803, 8.497], [1.52, 5.984, 9.646], [7.112, 9.356, 7.556], [8.732, 4.411, 6.35], [4.313, 8.902, 7.734], [8.168, 8.371, 5.322], [0.892, 1.633, 9.412], [1.944, 10.381, 11.964], [-0.0, 8.096, 9.789], [4.19, 2.051, 7.874], [7.878, 3.098, 5.858], [8.135, 0.8, 15.862], [6.523, 4.383, 15.077], [9.918, 3.92, 18.953], [7.854, 2.477, 17.005], [0.048, 5.05, 23.537], [2.765, 5.951, 14.929], [3.55, 5.05, 23.537], [0.049, 10.299, 23.538], [8.801, 2.64, 21.528], [8.6, 10.376, 17.636], [4.037, 2.335, 15.254], [7.05, 10.298, 23.537], [8.575, 9.995, 19.617], [9.461, 8.551, 16.881], [5.695, 7.597, 19.47], [3.551, 10.298, 23.538], [1.458, 7.944, 19.377], [5.3, 10.616, 21.718], [5.298, 2.643, 21.528], [8.801, 10.615, 21.717], [7.27, 6.523, 19.82], [7.722, 7.766, 16.498], [1.235, 6.136, 16.218], [1.799, 9.148, 23.108], [3.546, 7.858, 23.475], [6.273, 0.856, 15.197], [8.801, 3.899, 23.11], [5.934, 7.111, 14.579], [3.55, 6.483, 22.007], [7.052, 5.049, 23.538], [7.052, 7.857, 23.478], [3.551, 2.609, 23.485], [8.987, 5.66, 18.834], [1.8, 5.368, 21.719], [3.649, 4.179, 19.584], [3.631, 6.97, 19.862], [8.801, 5.363, 21.715], [5.3, 3.898, 23.111], [8.801, 9.148, 23.109], [7.211, 1.151, 19.916], [0.05, 7.857, 23.482], [3.551, 1.236, 22.012], [1.794, 7.894, 21.524], [1.893, 10.744, 15.522], [0.051, 2.608, 23.484], [5.115, 4.487, 17.223], [6.429, 6.148, 16.276], [3.629, 5.525, 18.155], [1.802, 2.646, 21.53], [2.167, 4.489, 17.208], [8.461, 2.53, 19.034], [1.8, 3.9, 23.112], [7.042, 3.798, 19.48], [-0.452, 8.769, 18.941], [5.711, 2.853, 16.14], [5.301, 5.366, 21.72], [5.301, 7.891, 21.526], [5.179, 2.916, 19.486], [0.155, 6.478, 19.908], [5.147, 6.967, 17.671], [9.156, 9.653, 15.189], [7.051, 1.233, 22.01], [0.05, 6.485, 22.008], [3.697, 1.44, 19.9], [2.078, 9.606, 18.178], [7.05, 2.607, 23.48], [0.052, 1.236, 22.011], [8.007, 5.196, 17.143], [7.052, 6.482, 22.008], [8.803, 7.891, 21.526], [5.3, 9.148, 23.108], [1.801, 10.62, 21.721], [1.65, 2.993, 19.265], [5.337, 6.067, 11.467], [3.82, 8.848, 12.888], [0.175, 10.797, 13.915], [4.245, 6.541, 13.34], [6.567, 9.273, 19.213], [9.268, 1.917, 14.768], [4.126, 10.685, 14.542], [-0.542, 1.121, 19.738], [4.426, 10.422, 18.398], [7.808, 8.315, 13.925], [8.991, 6.374, 13.973], [3.795, 9.323, 16.298], [10.043, 6.62, 17.343], [2.356, 3.651, 14.631], [8.382, 4.395, 12.486], [8.808, 4.098, 15.145], [2.184, 6.934, 17.866]]}, "notes_on_the_results": {"known_limit": "Where our DFT code holds a lanthanide's 4f shell in the core, it uses pslibrary's PAW files with an added f projector. That projector was set by agreement with VASP, so a repeat in VASP isn't wholly independent. "}, "run_times": ["melt and quench of 2 cells with the learned potential PET-MAD, 64 runs (162 atoms): 2,143 to 5,808 s each on 4 vCPUs (AMD EPYC, Intel Xeon).", "r²SCAN relaxation in our DFT code, 128 runs (162 atoms): 126 to 911 s each on 16 vCPUs (AMD EPYC, Intel Xeon).", "HSE06 single point in our DFT code, 4 runs (162 atoms): 661 to 1,191 s each on 16 vCPUs (AMD EPYC, Intel Xeon)."]}